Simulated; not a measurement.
{"formula": "SrCaAl2Si2N6", "space_group": "P1", "property": "relaxed structure and formation energy", "method": {"name": "r²SCAN", "program": "dft", "known_error": "On compounds other than oxides and halides in our tests, it missed measured formation enthalpies by 0.06 eV per atom and volumes by 1.6% on average. Its competing phases and elements may have used any of our builds. Put on one zero, their energies agreed within 0.13 meV per atom in nine of ten, but about one magnetic run in fifty ended in another state."}, "notes": ["A learned potential took the relaxation's first steps, and DFT finished it. No distortion of lower symmetry was looked for, except any that an order of spins or orbitals brings, so the crystal may be unstable against one.", "The hull is built from a list of measured and predicted phases of these elements, in the same method. Most of those were relaxed by a learned potential and then loosely by DFT, which in a few left the potential's cell as it was.", "A label such as Al1 counts that element's sites, in the structure's order.", "Our list of phases has no other structure of this formula, so none was compared.", "The relaxed crystal is itself among the listed phases, one from the Materials Project.", "The gap in r²SCAN is typically 20 to 30% too narrow, by our tests."], "values": {"formation_energy_eV_per_atom": -1.487, "energy_above_hull_meV_per_atom": 12, "cohesive_energy_eV_per_atom": 5.58, "band_gap_eV": 3.77, "gap_is_direct": true, "least_direct_gap_eV": 3.77, "density_g_per_cm3": 3.71, "volume_Å3_per_atom": 11.99, "magnetic_order": "none", "dimensions_of_bonding": 3, "is_polar": true, "nearest_neighbours_Å": {"Si–N": 1.71, "Al–N": 1.84, "Ca–N": 2.43, "Sr–N": 2.6}, "neighbours": {"Sr": "9 N (5 at 2.60 to 2.62 and 4 at 3.09 to 3.32 Å), 4 Si at 3.15 to 3.31 Å and 5 Al at 3.15 to 3.43 Å [1 more N at 3.48 Å]", "Ca": "6 N (5 at 2.43 to 2.69 and 1 at 3.03 Å) [1 more N at 3.23 Å]", "Al1 and Al2": "4 N at 1.84 to 1.93 Å [AlN₄ tetrahedron, angles 105 to 114°]", "Si1 and Si2": "4 N at 1.71 to 1.78 Å [SiN₄ tetrahedron, angles 105 to 115°]", "N1": "2 Si at 1.77 and 1.78 Å, 1 Al at 1.93 Å and 1 Ca at 2.44 Å", "N2": "1 Si at 1.74 Å, 2 Al at 1.86 and 1.88 Å and 1 Ca at 2.43 Å", "N3": "1 Si at 1.73 Å, 1 Al at 1.88 Å (Si–N–Al 150°), 2 Sr at 2.60 and 2.61 Å and 2 Ca at 2.69 and 3.03 Å", "N4": "2 Si at 1.76 and 1.78 Å, 1 Al at 1.90 Å and 1 Sr at 2.60 Å", "N5": "1 Si at 1.73 Å, 2 Al at 1.85 and 1.88 Å and 2 Sr at 2.60 and 3.22 Å", "N6": "1 Si at 1.71 Å, 1 Al at 1.84 Å (Si–N–Al 154°), 2 Ca at 2.56 and 2.62 Å and 2 Sr at 2.62 and 3.09 Å"}, "shortest_distances_of_other_pairs_Å": {"Al–Si": 3.07, "Ca–Al": 3.1, "Ca–Si": 3.1, "Si–Si": 3.12, "Al–Al": 3.14, "Sr–Ca": 3.35}, "lowest_mixture_of_other_formulas": [{"formula": "CaAlSiN3", "space_group": "P2_1", "share_of_atoms": 0.5, "formation_energy_eV_per_atom": -1.527, "structure_is_by_analogy": true}, {"formula": "SrSiN2", "space_group": "P2_1/c", "share_of_atoms": 0.333, "formation_energy_eV_per_atom": -1.391, "structure_is_from": "the Materials Project"}, {"formula": "AlN", "space_group": "P6_3mc", "share_of_atoms": 0.167, "formation_energy_eV_per_atom": -1.631, "structure_is_from": "the Materials Project"}], "energy_above_that_mixture_meV_per_atom": 12}, "structure": {"cell": {"a": 5.109, "b": 5.681, "c": 5.717, "alpha": 119.87, "beta": 90.1, "gamma": 90.16}, "sites": [["Sr", "1a", 0, 0, 0], ["Ca", "1a", 0.4976, 0.6258, 0.6131], ["Al", "1a", 0.0228, 0.3047, 0.6474], ["Al", "1a", 0.525, 0.3474, 0.9887], ["Si", "1a", 0.0177, 0.6563, 0.2974], ["Si", "1a", 0.5205, 0.994, 0.3427], ["N", "1a", 0.3559, 0.683, 0.2365], ["N", "1a", 0.3806, 0.23, 0.6487], ["N", "1a", 0.4995, 0.084, 0.0949], ["N", "1a", 0.8534, 0.9676, 0.419], ["N", "1a", 0.8781, 0.4379, 0.9872], ["N", "1a", 0.991, 0.5526, 0.5306]], "relaxed_in": "r²SCAN", "before_relaxation": {"source": "a calculated one from the Materials Project", "space_group": "P1", "cell": {"a": 5.145, "b": 5.731, "c": 5.75, "alpha": 119.89, "beta": 90.13, "gamma": 90.14}, "sites": [["Sr", "1a", 0, 0, 0], ["Ca", "1a", 0.4968, 0.6248, 0.6176], ["Al", "1a", 0.024, 0.3034, 0.6473], ["Al", "1a", 0.5261, 0.3434, 0.9888], ["Si", "1a", 0.0188, 0.6545, 0.2982], ["Si", "1a", 0.5216, 0.9904, 0.3417], ["N", "1a", 0.3581, 0.6792, 0.2377], ["N", "1a", 0.3824, 0.2282, 0.6476], ["N", "1a", 0.499, 0.0764, 0.0901], ["N", "1a", 0.8555, 0.9661, 0.4178], ["N", "1a", 0.8794, 0.4343, 0.9876], ["N", "1a", 0.9909, 0.554, 0.5339]]}}, "notes_on_the_results": {"notes": ["Through its 9 N, Sr shares a face with 1 Si, edges with 4 Ca, 4 Al and 4 Si, and corners with 8 Sr, 1 Ca, 3 Al and 1 Si. Through its 6 N, Ca shares edges with 4 Sr, 2 Al and 2 Si, and corners with 1 Sr, 4 Ca (Ca–N–Ca 160 to 175°), 3 Al and 3 Si. Through its 4 N, Al1 shares edges with 3 Sr and 1 Ca, and corners with 1 Ca, 2 Al (Al–N–Al 115°) and 5 Si. Through its 4 N, Al2 shares edges with 1 Sr and 1 Ca, and corners with 3 Sr, 2 Ca, 2 Al (Al–N–Al 115°) and 5 Si. Through its 4 N, Si1 shares a face with 1 Sr, edges with 2 Sr and 1 Ca, and corners with 1 Ca, 5 Al and 2 Si (Si–N–Si 124°). Through its 4 N, Si2 shares edges with 2 Sr and 1 Ca, and corners with 1 Sr, 2 Ca, 5 Al and 2 Si (Si–N–Si 124°).", "The formation energy is relative to fcc Sr (ferromagnetic in r²SCAN, unlike the real metal; the moments lower that metal by about 8 meV per Sr atom), fcc Ca, fcc Al, diamond Si and N₂ molecules.", "No moments survive from a start with parallel spins.", "The band gap is direct, at Γ."]}, "run_times": {"relaxation_and_ground_state": ["The learned potential PET-MAD, first guess at the structure, which DFT may not use (12 atoms): 9 s on 4 vCPUs (AMD EPYC).", "r²SCAN single point, 2 runs (12 atoms): 21 s (64 k-points, spin-polarised) and 33 s (336 k-points) on 4 vCPUs (Intel Xeon 6975P-C).", "r²SCAN relaxation (12 atoms, 64 k-points, 5 steps): 8 s on 16 vCPUs (Intel Xeon).", "r²SCAN single point with band energies (12 atoms, 64 k-points, bands at 245 k-points): 12 s on 16 vCPUs (AMD EPYC).", "r²SCAN single point with band energies (12 atoms, 64 k-points, bands at 7 k-points): 11 s on 4 vCPUs (AMD EPYC).", "Together these used 10 vCPU-minutes."]}}